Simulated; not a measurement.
{"formula": "Ag3TaTe4", "space_group": "P-43m", "property": "Seebeck coefficient against doping and temperature", "of": {"carriers": "electrons"}, "method": {"name": "Boltzmann equation at a constant relaxation time, on r²SCAN's bands with spin–orbit coupling and without rVV10", "program": "The DFT code and BoltzTraP2 26.3.1", "known_error": "In our only tests with gaps over 1 eV in r²SCAN, on three oxides and TiCoSb, whose gaps reach 2.2 eV, it fell short of all 14 measured coefficients, typically by a third."}, "notes": ["BoltzTraP2 interpolated the bands from 225 k-points that symmetry leaves distinct, and misses further points near the edges by about 2 meV.", "Each mass is that of one parabolic band with as many electrons and the same conductivity or Seebeck coefficient.", "While one sign of carrier conducts, the coefficient depends on how the relaxation time changes with energy, and not on its length. The second set of values has scattering in proportion to the density of states, which in doped crystals missed measurements by more, nearly always falling short, and sometimes had the wrong sign.", "The highest power factor is sought among the dopings of 10¹⁷ to 10²¹ per cm³ that give the coefficient the carriers' own sign, and leave the Fermi level within 0.5 eV of the gap.", "Doping only moves the Fermi level in the static crystal's bands, which is crude at 10²¹ per cm³. Phonon drag and polarons are left out, and whether the crystal can be so doped or so heated isn't calculated.", "The remaining notes are on the crystal's structure and ground state.", "r²SCAN+rVV10 puts Cu's and Ag's filled d levels too high, so such a compound's gap is typically 0.6 to 1.1 eV too narrow, and can close.", "With spin–orbit coupling a gap in r²SCAN+rVV10 is usually too narrow, so it needn't be nearer the real one than the gap without."], "caution": "Some of these results are doubtful; see the notes after them.", "values": {"net_doping_per_cm3": [1e+18, 1e+19, 1e+20, 1e+21], "seebeck_coefficient_microvolt_per_K": {"300 K": [-618, -420, -227, -65], "600 K": [-692, -494, -297, -107], "900 K": [-713, -535, -337, -144]}, "seebeck_coefficient_with_scattering_by_density_of_states_microvolt_per_K": {"300 K": [-573, -375, -183, -31], "600 K": [-646, -447, -250, -63], "900 K": [-618, -489, -292, -97]}, "conductivity_over_relaxation_time_1e18_per_ohm_m_s": {"300 K": [0.02, 0.2, 2.0, 19], "600 K": [0.018, 0.18, 1.7, 15], "900 K": [0.014, 0.13, 1.3, 11]}, "undoped_seebeck_coefficient_microvolt_per_K": {"900 K": 411}, "undoped_seebeck_coefficient_with_scattering_by_density_of_states_microvolt_per_K": {"900 K": 661}, "undoped_conductivity_over_relaxation_time_1e18_per_ohm_m_s": {"900 K": 0.0032}, "undoped_carriers_of_each_sign_per_cm3": {"900 K": 6.2e+16}, "fermi_level_above_the_conduction_band_bottom_eV": {"300 K": [-0.12, -0.06, 0.0, 0.13], "600 K": [-0.3, -0.18, -0.06, 0.1], "900 K": [-0.51, -0.33, -0.15, 0.06]}, "conductivity_mass_in_electron_masses": {"300 K": [1.4, 1.4, 1.4, 1.5], "600 K": [1.6, 1.6, 1.6, 1.9], "900 K": [2.1, 2.1, 2.1, 2.6]}, "seebeck_mass_in_electron_masses": {"300 K": [2.6, 2.6, 2.6, 2.2], "600 K": [2.3, 2.3, 2.3, 2.0], "900 K": [2.1, 2.1, 2.1, 1.9]}, "highest_power_factor_over_relaxation_time_1e10_W_per_m_K2_s": {"300 K": 12, "600 K": 22, "900 K": 25}, "doping_at_that_power_factor_per_cm3": {"300 K": 3e+20, "600 K": 4e+20, "900 K": 6e+20}, "seebeck_coefficient_at_that_power_factor_microvolt_per_K": {"300 K": -145, "600 K": -178, "900 K": -188}, "gap_of_these_bands_eV": 1.33}, "structure": {"cell": {"a": 6.352}, "sites": [["Ag", "3c", 0, 0.5, 0.5], ["Ta", "1b", 0.5, 0.5, 0.5], ["Te", "4e", 0.2548, 0.2548, 0.2548]], "relaxed_in": "r²SCAN+rVV10", "starting_structure": "a calculated one, made by putting other elements into a structure from the Materials Project or the Crystallography Open Database and relaxing it with the learned potential PET-OMat"}, "ground_state": {"method": "r²SCAN+rVV10", "program": "dft", "energy_above_hull_meV_per_atom": 0, "magnetic_order": "none"}, "notes_on_the_results": {"notes": ["The undoped crystal's own electrons and holes change the coefficient by 10 μV/K or more up to 10¹⁸ per cm³ at 900 K, and the second set's often at heavier doping and lower temperature too. Those values hang on the gap, and on giving electrons and holes the same relaxation time. r²SCAN usually makes a gap too narrow. HSE06 gives these bands a gap of 1.75 eV.", "The bands have a gap of 1.33 eV, against a gap of 1.45 eV without spin–orbit coupling.", "Within 0.3 eV of their bottom, the conduction bands have minima at X (one valley), at X (2 valleys), at a point near k = (0.5, 0.5, 0.15) (2 valleys, in one spin–orbit branch, 0.27 eV higher), at a point near k = (0.5, 0.5, 0.15) (4 valleys, in one spin–orbit branch, 0.27 eV higher) and further off at other points. Here k is in the reciprocal axes of the conventional cell. Valleys with a barrier of under 15 meV between them count as one. Where the coupling parts the spins, a valley that is named for a point may lie beside it.", "The undoped values hang on the gap, and the coefficient above all on the assumption that electrons and holes have the same relaxation time. At 900 K they hold only for a perfect crystal, since a real one's defects can outnumber so few carriers. At 300 and 600 K the gap is too wide for the sums to give them.", "The remaining notes are on the crystal's structure and ground state.", "The crystal's relaxation began in space group Cmm2 with 8 atoms in the primitive cell, and ended within 0.03 Å of the higher symmetry of space group P-43m."]}, "run_times": {"this_property": ["r²SCAN single point, 2 runs (8 atoms): 12 s (32 k-points) and 28 s (144 k-points) on 4 vCPUs (AMD EPYC).", "r²SCAN single point with band energies, 3 runs (8 atoms, 32 k-points): from 12 s (bands at 8 k-points) to 36 s (bands at 65 k-points) on 4 vCPUs (AMD EPYC), summing to 82 s.", "r²SCAN+SOC single point with band energies, 3 runs (8 atoms, 32 k-points): from 20 s (bands at 34 k-points) to 45 s (bands at 156 k-points) on 16 vCPUs (AMD EPYC), summing to 85 s.", "BoltzTraP2, band interpolation and Boltzmann transport (8 atoms, 18 bands, 225 irreducible k-points): 5 s on 4 vCPUs (Intel Xeon).", "BoltzTraP2, band interpolation and search for valleys (8 atoms, 18 bands, 225 irreducible k-points): 2 s on 4 vCPUs (Intel Xeon).", "Together these used 31 vCPU-minutes."]}}